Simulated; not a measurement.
{"formula": "Cu2FeSn3S8", "space_group": "R-3m", "property": "band gap", "method": {"name": "HSE06, without phonons or spin–orbit coupling", "program": "dft", "known_error": "In our tests on 44 magnetic insulators of 3d metals, HSE06 missed the measured gap, mostly an edge of absorption, by 0.7 eV on average, and was usually too wide."}, "notes": ["Whether the gap is direct is judged in the zone of the magnetic cell, which is twice as large as the crystal's primitive cell and folds its bands.", "HSE06 can open a false gap in a magnetic chalcogenide, pnictide or intermetallic compound of V, Cr, Fe, Co or Ni that is really a metal, or make a real gap far too wide: in one of our tests three times the measured one.", "HSE06 with spin–orbit coupling isn't set up here for magnets.", "Spin–orbit coupling, which is left out, may change this gap.", "The remaining notes are on the crystal's structure and ground state.", "A non-collinear magnetic order, of which none was calculated, may be lower.", "r²SCAN can give a metal moments that are too large, or that the real one lacks, and can choose the wrong order."], "caution": "The crystal's structure or ground state is in some doubt; see the notes after the results.", "values": {"band_gap_eV": 1.13, "gap_type": "indirect", "least_direct_gap_eV": 1.17, "band_gap_with_spin_orbit_eV": null}, "structure": {"cell": {"a": 7.367, "c": 17.865}, "sites": [["Cu", "6c", 0, 0, 0.3855], ["Fe", "3a", 0, 0, 0], ["Sn", "9d", 0.5, 0, 0.5], ["S", "6c", 0, 0, 0.2515], ["S", "18h", 0.1584, 0.8416, 0.0823]], "relaxed_in": "r²SCAN", "starting_structure": "a calculated one from the Materials Project"}, "ground_state": {"method": "r²SCAN", "program": "dft", "energy_above_hull_meV_per_atom": 6, "band_gap_eV": 0.0, "band_gap_with_spin_orbit_eV": 0.0, "magnetic_order": "antiferromagnetic"}, "notes_on_the_results": {"notes": ["The structure was relaxed as a metal's, since r²SCAN leaves it no gap.", "The remaining notes are on the crystal's structure and ground state.", "In its magnetic order, a distortion shifts atoms by up to 0.02 Å, which is averaged out in the structure that is given.", "The ground state's bands, in r²SCAN, touch or overlap only slightly, and that functional can close a real gap.", "Spin–orbit coupling takes the ground state's density of states at the Fermi level from 0.04 to 0.14 per eV per atom."]}, "run_times": {"this_property": ["HSE06 single point with band energies (28 atoms, 30 k-points, bands at 5 k-points, spin-polarised): 2.2 min on 32 vCPUs (AMD EPYC)."]}}